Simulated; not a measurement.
{"formula": "LiTi3Se6", "space_group": "P-3m1", "property": "magnetic ground state among collinear orders", "method": {"name": "r²SCAN+rVV10", "program": "dft", "known_error": "On metals with no moment on V to Ni or in an f shell in our tests, it told rightly whether a magnet has a net moment or is an antiferromagnet in 4 of 7, gave moments to 7 of 18 that have no magnetic order, and made weak magnets' moments several times too large. Its competing phases and elements may have used one too. Put on one zero, their energies agreed within 0.13 meV per atom in nine of ten, but about one magnetic run in fifty ended in another state."}, "notes": ["The moments are spins alone, and a site's is that within a sphere whose radius is about 0.4 of its atom's shortest bond.", "A label such as Ti2 counts that element's sites, in the structure's order.", "The polarisation is averaged over about 0.1 eV.", "Without a U, r²SCAN+rVV10 can turn an insulating sulfide or selenide with moments into a metal, as r²SCAN did GaV₄S₈ in our tests, though most such metals had no gap in HSE06 either."], "caution": "Some of these results are doubtful; see the notes after them.", "structure": {"cell": {"a": 3.578, "c": 18.547}, "sites": [["Li", "1a", 0, 0, 0], ["Ti", "1b", 0, 0, 0.5], ["Ti", "2c", 0, 0, 0.1768], ["Se", "2d", "1/3", "2/3", 0.0911], ["Se", "2d", "1/3", "2/3", 0.4187], ["Se", "2d", "1/3", "2/3", 0.7439]], "relaxed_in": "r²SCAN+rVV10", "starting_structure": "a calculated one from the Materials Project"}, "values": {"magnetic_order": "ferromagnetic", "kind_of_order_is_decided_in_this_method": false, "net_moment_μB_per_formula_unit": 0.88, "magnetisation_T": 0.05, "site_moments_μB": {"Ti2": 0.38}, "spin_polarisation_at_fermi_level_percent": 61, "list_of_orders": [{"order": "spins opposed in all of the Ti2–Ti2 pairs at 6.56 Å and all at 11.99 Å", "energy_meV_per_magnetic_atom": -1.2}, {"order": "spins opposed in all of the Ti2–Ti2 pairs at 6.56 Å and none at 11.99 Å", "energy_meV_per_magnetic_atom": -0.7}, {"order": "spins opposed in none of the Ti2–Ti2 pairs at 6.56 Å and all at 11.99 Å", "energy_meV_per_magnetic_atom": -0.4}, {"order": "parallel spins", "energy_meV_per_magnetic_atom": 0}]}, "ground_state": {"method": "r²SCAN+rVV10", "program": "dft", "energy_above_hull_meV_per_atom": 14}, "notes_on_the_results": {"notes": ["By their coarse meshes of k-points, the list's energies can be several meV off.", "The crystal's relaxation moved far from the starting structure.", "The crystal lies 14 meV per atom above another structure of this formula, one built by analogy with a form of MnTi₃Se₆, in space group R-3.", "The magnetic order is undecided, since the lowest states are too close to rank with confidence. One of them has opposed spins and no net moment, and the values are for another. DFT often gives a metal weak moments that the real one lacks, so this one's may not be real.", "This is the lowest state found from 19 collinear starts. The list's distances and energies, per magnetic atom, are from rougher runs with fewer k-points, on the structure relaxed from parallel spins. With the full k-points, and relaxed only where that promised a gain, the best other state lies 1.4 meV per magnetic atom higher. The list leaves out the state without moments, which lies at +6.8. The atoms that count as magnetic here are 2/3 of the Ti."]}}